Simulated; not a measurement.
{"material": "amorphous SiO₂/largely crystalline HfO₂ with an oxide layer of 75% Ca and 25% Na", "family": "dipole layers between amorphous silica and largely crystalline hafnia", "design": {"dopant": "Ca", "codopant": "Na", "share": 25}, "added_cations_1e14_per_cm2": {"Ca": 5.44, "Na": 1.81}, "method": "Learned potentials made this structure. NEP89 quenched the two films, and PET-MAD relaxed them, and then, with every mass set to 25 u, melted the middle of the stack at 5000 K, held it at 3200 K for 4.5 ps, cooled it to 1400 K in 9 ps and then to 100 K, and relaxed it. r²SCAN at 500 eV (PAW, Γ point, dipole correction) then relaxed it for up to 12 steps, towards 0.12 eV/Å. Atoms tagged 0 stayed where the potentials put them, and those tagged 2 moved as one body. The undoped stacks' and crystalline oxides' values were calculated beforehand in the DFT code, with the same PAW files. A threshold shift is the vacuum step of a blank, which is the same stack with a layer of HfO₂, less this stack's.", "check_against_measurements": "This method missed its check: for six elements, differences between mean shifts were 0.32 V off, where 0.25 was allowed and predicting no change gives 0.44. That supports a large change's direction, and not its size. The other quantities are unchecked. No measured shift was compared for Ca. No measured shift was compared for Na.", "limits": "There is no silicon channel, gate metal or fixed charge, and the layer was put at the interface by hand. The potentials have no explicit long-range electrostatics. PET-MAD's energies favour large dipoles more than r²SCAN's do, so it probably exaggerates differences between layers. The slab's free faces can set its gap. The melt's height is fixed by an assumed volume for each oxide, which the added thickness mostly repeats.", "note": "This is one small glass. Its step scatters from glass to glass by 0.6 to 1.2 V, depending on the layer, so only the mean of many is a prediction. A state's shares are as the DFT code divides it among the atoms, and another division would give other shares.", "zero_of_the_shifts": "The blank only adds HfO₂ to HfO₂, which should shift nothing, yet its vacuum step lies 0.26 ± 0.05 V from that of the stack with no layer, for an unknown cause. So the zero of these shifts is unsure by about that much, and those from the blank were mostly more negative than the measured ones.", "threshold_shift_of_all_cells_V": {"mean": -1.138, "standard_error": 0.086, "cells": 128, "mean_from_the_stack_with_no_layer": -0.874}, "r2SCAN": {"vacuum_step_hafnia_less_silica_eV": -1.138, "slab_gap_eV": 3.263, "highest_filled_state_shares": {"O": 0.94, "Si": 0.05, "Hf": 0.0, "Ca": 0.0, "Na": 0.01}, "lowest_empty_state_shares": {"O": 0.4, "Si": 0.0, "Hf": 0.6, "Ca": 0.0, "Na": 0.0}, "threshold_shift_V": 0.254, "largest_force_left_eV_per_angstrom": 0.1, "dopants": {"Ca": {"effective_coordination_number": 4.16, "oxygen_bond_angstrom": 2.312, "share_of_its_oxygens_on_Si": 0.58, "share_of_its_oxygens_on_Hf": 0.69}, "Na": {"effective_coordination_number": 3.34, "oxygen_bond_angstrom": 2.32, "share_of_its_oxygens_on_Si": 0.86, "share_of_its_oxygens_on_Hf": 0.14}}, "Si_O_Si_bridges": 40, "oxygens_on_one_Si": 16, "O_O_bonds": 0}, "structure_from_the_learned_potentials": {"cell_angstrom": [10.5, 10.5, 28.0], "elements": "O Si O O O O Si O O O Si O O Si O O Si Si Si O O Si O O O Si Si O Si O O O Si O O Si Si O O Si O Si O Si O O O O Si Si O O Si O O Si O O Si O O O O O O O Si O O O Si O O O Hf O O O O O Hf O O Hf O O Hf O O O Hf O O O Hf O O O Hf O Hf O O O O O O O O O O O Hf O O Hf Hf Hf O O Hf O O Hf Hf Hf Hf Hf Hf Hf O O O Hf Hf Hf O O O O O O Hf O Ca O Ca Ca Na O Ca O O Ca Ca O O Na O", "tags": "010010001011001101110100101100110100100110001000000100100001011101101111112212221112112212212112212111222112122222112122222121222111111121111212111111111111111", "positions_angstrom": [[7.891, 5.193, 6.177], [9.324, 1.736, 10.234], [6.822, 0.282, 7.906], [1.609, 0.13, 7.857], [1.859, 1.71, 10.12], [0.536, 1.276, 5.736], [8.693, 3.921, 6.841], [8.406, 7.182, 7.878], [9.549, 9.009, 14.524], [0.491, 7.145, 7.77], [8.98, 4.631, 10.008], [7.818, 1.84, 9.711], [2.058, 3.404, 5.227], [9.74, 7.282, 8.817], [9.994, 5.983, 9.834], [6.979, 8.956, 9.802], [4.563, 2.6, 8.115], [9.007, 7.74, 13.631], [1.627, 2.96, 15.429], [7.76, 5.05, 10.912], [5.439, 8.671, 7.61], [9.739, 9.297, 11.156], [3.94, 5.146, 5.088], [1.858, 6.798, 5.497], [4.495, 1.229, 14.389], [4.308, 0.776, 5.787], [4.489, 7.374, 12.84], [0.744, 9.046, 11.73], [6.03, 9.64, 8.76], [7.02, 7.79, 5.704], [5.572, 0.658, 12.082], [1.976, 9.401, 14.022], [7.302, 1.797, 8.173], [9.798, 8.648, 9.669], [4.41, 7.724, 5.342], [0.564, 7.515, 6.174], [4.757, 9.956, 11.283], [9.622, 7.086, 5.546], [4.414, 2.258, 5.038], [2.848, 2.882, 10.726], [9.461, 0.438, 11.245], [1.221, 1.483, 8.659], [6.127, 2.892, 8.213], [3.434, 6.524, 5.824], [3.528, 2.412, 12.11], [3.928, 3.719, 7.161], [5.436, 10.142, 5.429], [4.317, 1.161, 7.378], [8.194, 6.815, 6.298], [3.628, 3.622, 5.572], [8.135, 2.38, 6.889], [3.189, 3.473, 15.955], [0.884, 2.815, 6.156], [3.536, 6.479, 7.434], [10.14, 1.361, 8.893], [1.424, 10.497, 6.235], [8.848, 4.271, 8.402], [2.868, 0.084, 5.499], [5.616, 8.594, 5.993], [9.722, 3.27, 10.7], [0.703, 9.109, 5.916], [2.838, 7.493, 12.456], [1.127, 4.1, 14.426], [4.766, 10.231, 9.694], [10.112, 3.799, 6.068], [3.979, 2.933, 9.562], [2.166, 9.015, 12.474], [1.507, 2.741, 7.672], [3.189, 10.04, 11.757], [8.716, 8.543, 12.171], [4.809, 1.85, 12.927], [10.01, 6.505, 13.529], [4.658, 7.792, 14.418], [6.822, 9.456, 15.612], [10.09, 0.662, 21.432], [8.343, 10.045, 21.146], [8.467, 3.751, 17.51], [6.591, 9.723, 22.957], [8.342, 7.322, 20.954], [8.338, 2.072, 20.946], [6.212, 7.613, 15.705], [9.511, 1.238, 14.839], [4.944, 8.879, 17.133], [4.84, 8.576, 22.535], [1.643, 5.754, 17.249], [10.025, 5.991, 19.308], [1.339, 8.578, 22.538], [1.339, 4.799, 21.148], [6.816, 6.038, 19.278], [4.84, 10.046, 21.143], [8.339, 3.323, 22.532], [7.834, 6.773, 16.988], [8.341, 4.797, 21.146], [0.536, 2.79, 16.705], [6.552, 10.38, 17.522], [3.091, 2.031, 22.902], [3.095, 7.282, 22.91], [6.307, 4.676, 15.537], [6.59, 5.911, 21.437], [2.939, 3.403, 18.8], [5.354, 2.766, 15.586], [5.81, 3.014, 13.441], [4.838, 4.798, 21.147], [6.587, 7.283, 22.905], [6.589, 2.031, 22.9], [2.716, 8.481, 18.748], [1.787, 1.475, 14.801], [4.836, 7.323, 20.95], [1.357, 10.112, 16.738], [4.838, 2.072, 20.946], [10.086, 2.03, 22.905], [1.339, 10.047, 21.145], [3.09, 0.662, 21.431], [1.337, 7.325, 20.956], [8.496, 0.321, 17.48], [6.912, 4.938, 17.484], [8.341, 8.575, 22.536], [8.972, 1.992, 16.634], [3.089, 9.724, 22.958], [1.336, 2.074, 20.948], [4.838, 3.323, 22.532], [10.092, 9.722, 22.961], [10.087, 7.28, 22.914], [1.271, 10.093, 18.705], [10.089, 5.913, 21.44], [1.288, 6.941, 18.82], [1.338, 3.325, 22.534], [6.592, 0.66, 21.43], [3.089, 5.913, 21.439], [0.503, 10.403, 15.0], [10.386, 8.454, 18.617], [3.238, 6.09, 19.296], [5.315, 3.622, 17.722], [8.4, 7.485, 18.854], [4.68, 7.714, 18.767], [3.421, 4.832, 17.555], [6.589, 4.471, 22.96], [6.784, 8.696, 18.801], [10.452, 0.897, 19.276], [7.094, 1.842, 15.818], [4.962, 6.326, 17.273], [10.089, 4.47, 22.962], [4.488, 1.99, 18.831], [3.088, 4.471, 22.962], [2.304, 5.271, 8.637], [5.226, 8.53, 11.915], [1.276, 5.392, 12.674], [6.894, 4.992, 13.112], [10.327, 5.456, 15.733], [6.217, 0.922, 19.233], [3.618, 10.09, 15.649], [2.154, 4.32, 10.797], [2.994, 0.676, 19.278], [0.677, 3.13, 19.046], [7.672, 0.201, 14.016], [5.077, 5.976, 12.439], [7.524, 7.203, 14.136], [6.559, 6.981, 10.542], [4.83, 1.132, 17.002]]}, "structure_after_r2SCAN": {"cell_angstrom": [10.5, 10.5, 28.0], "elements": "O Si O O O O Si O O O Si O O Si O O Si Si Si O O Si O O O Si Si O Si O O O Si O O Si Si O O Si O Si O Si O O O O Si Si O O Si O O Si O O Si O O O O O O O Si O O O Si O O O Hf O O O O O Hf O O Hf O O Hf O O O Hf O O O Hf O O O Hf O Hf O O O O O O O O O O O Hf O O Hf Hf Hf O O Hf O O Hf Hf Hf Hf Hf Hf Hf O O O Hf Hf Hf O O O O O O Hf O Ca O Ca Ca Na O Ca O O Ca Ca O O Na O", "tags": "010010001011001101110100101100110100100110001000000100100001011101101111112212221112112212212112212111222112122222112122222121222111111121111212111111111111111", "positions_angstrom": [[7.891, 5.193, 6.177], [9.313, 1.757, 10.232], [6.822, 0.282, 7.906], [1.609, 0.13, 7.857], [1.866, 1.71, 10.118], [0.536, 1.276, 5.736], [8.693, 3.921, 6.841], [8.406, 7.182, 7.878], [9.313, 9.217, 14.24], [0.491, 7.145, 7.77], [8.956, 4.642, 9.999], [7.808, 1.863, 9.709], [2.058, 3.404, 5.227], [9.74, 7.282, 8.817], [9.969, 6.005, 9.86], [6.979, 8.992, 9.816], [4.563, 2.6, 8.115], [8.85, 7.831, 13.477], [1.497, 3.076, 15.223], [7.723, 5.059, 10.879], [5.439, 8.671, 7.61], [9.662, 9.304, 11.048], [3.94, 5.146, 5.088], [1.858, 6.798, 5.497], [4.428, 1.293, 14.29], [4.308, 0.776, 5.787], [4.34, 7.273, 12.664], [0.67, 9.048, 11.602], [6.03, 9.64, 8.76], [7.02, 7.79, 5.704], [5.531, 0.553, 12.037], [1.818, 9.419, 13.902], [7.302, 1.797, 8.173], [9.782, 8.712, 9.543], [4.41, 7.724, 5.342], [0.564, 7.515, 6.174], [4.69, 9.892, 11.209], [9.622, 7.086, 5.546], [4.414, 2.258, 5.038], [2.83, 2.909, 10.709], [9.424, 0.452, 11.235], [1.221, 1.483, 8.659], [6.127, 2.892, 8.213], [3.434, 6.524, 5.824], [3.599, 2.463, 12.046], [3.928, 3.719, 7.161], [5.436, 10.142, 5.429], [4.317, 1.161, 7.378], [8.194, 6.815, 6.298], [3.628, 3.622, 5.572], [8.135, 2.38, 6.889], [3.068, 3.605, 15.715], [0.884, 2.815, 6.156], [3.536, 6.479, 7.434], [10.137, 1.387, 8.895], [1.424, 10.497, 6.235], [8.848, 4.271, 8.402], [2.868, 0.084, 5.499], [5.616, 8.594, 5.993], [9.698, 3.292, 10.706], [0.703, 9.109, 5.916], [2.69, 7.462, 12.314], [0.985, 4.189, 14.201], [4.732, 10.226, 9.635], [10.112, 3.799, 6.068], [3.95, 2.981, 9.532], [2.069, 9.003, 12.377], [1.507, 2.741, 7.672], [3.129, 10.015, 11.692], [8.638, 8.437, 11.938], [4.848, 1.819, 12.832], [9.9, 6.632, 13.514], [4.497, 7.701, 14.224], [6.57, 9.558, 15.367], [9.815, 0.888, 21.14], [8.068, 10.272, 20.854], [8.356, 3.727, 17.51], [6.316, 9.95, 22.665], [8.066, 7.548, 20.661], [8.063, 2.299, 20.654], [6.04, 7.704, 15.496], [9.326, 1.345, 15.004], [4.698, 9.02, 16.869], [4.564, 8.802, 22.242], [1.441, 5.925, 16.981], [9.776, 6.234, 19.012], [1.064, 8.804, 22.246], [1.064, 5.026, 20.856], [6.549, 6.207, 19.022], [4.564, 10.273, 20.851], [8.064, 3.55, 22.24], [7.663, 6.897, 16.791], [8.065, 5.023, 20.854], [0.476, 2.944, 16.533], [6.263, 10.509, 17.283], [2.816, 2.257, 22.61], [2.819, 7.508, 22.618], [6.314, 4.664, 15.388], [6.315, 6.137, 21.145], [2.758, 3.641, 18.557], [5.289, 2.818, 15.503], [6.004, 2.847, 13.338], [4.562, 5.025, 20.855], [6.311, 7.509, 22.613], [6.314, 2.258, 22.608], [2.461, 8.703, 18.43], [1.624, 1.588, 14.554], [4.561, 7.55, 20.658], [1.103, 10.262, 16.494], [4.562, 2.299, 20.654], [9.811, 2.256, 22.613], [1.064, 10.274, 20.853], [2.814, 0.888, 21.139], [1.061, 7.552, 20.664], [8.241, 0.024, 17.401], [6.855, 5.004, 17.346], [8.066, 8.802, 22.244], [8.939, 1.846, 16.922], [2.813, 9.95, 22.666], [1.061, 2.301, 20.656], [4.563, 3.55, 22.24], [9.816, 9.948, 22.669], [9.812, 7.506, 22.622], [1.049, 10.315, 18.444], [9.814, 6.14, 21.148], [1.066, 7.16, 18.522], [1.063, 3.552, 22.242], [6.316, 0.886, 21.138], [2.813, 6.14, 21.147], [0.318, 10.557, 14.753], [10.173, 8.708, 18.441], [2.98, 6.299, 19.015], [5.166, 3.778, 17.526], [8.174, 7.806, 18.57], [4.47, 7.851, 18.486], [3.233, 5.021, 17.261], [6.314, 4.698, 22.668], [6.428, 8.805, 18.616], [10.166, 1.278, 18.701], [6.914, 1.793, 16.048], [4.776, 6.456, 16.992], [9.814, 4.697, 22.67], [4.249, 2.198, 18.586], [2.812, 4.698, 22.67], [2.389, 5.214, 8.636], [5.091, 8.41, 11.731], [1.079, 5.502, 12.504], [6.798, 4.991, 13.021], [10.144, 5.452, 15.536], [5.984, 1.108, 18.981], [3.362, 10.237, 15.482], [2.101, 4.323, 10.766], [2.72, 0.897, 19.022], [0.495, 3.522, 18.757], [7.512, 0.455, 14.006], [4.921, 5.868, 12.271], [7.369, 7.27, 13.954], [6.548, 6.99, 10.488], [4.501, 1.275, 16.815]]}, "run_times": ["melt and quench of 2 cells with the learned potential PET-MAD, 64 runs (159 atoms): 2,047 to 5,089 s each on 4 vCPUs (AMD EPYC, Intel Xeon).", "r²SCAN relaxation, 128 runs (159 atoms): 94 to 1,174 s each on 16 vCPUs (AMD EPYC, Intel Xeon).", "HSE06 single point, 4 runs (159 atoms): 416 to 817 s each on 16 vCPUs (AMD EPYC, Intel Xeon)."]}